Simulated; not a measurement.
{"formula": "Mn2N", "space_group": "P4_2/mnm", "property": "magnetocrystalline anisotropy and orbital moments", "method": {"name": "r²SCAN with spin–orbit coupling, in the projected form, by second variation, summed by tetrahedra, without the spins' canting", "program": "dft", "known_error": "On 20 ferromagnetic metals in our tests, given their measured structures and orders, it had the measured easy direction for 16 and the anisotropy constant within a factor of two for 10, but another order can reverse its sign. r²SCAN has no unique form for spins that can tilt. On 60 random magnets with small cells, in the DFT code but with smearing, older PAW data and coarser k-meshes, the spin–orbit part in its multicollinear form, which we trust less, differed from the projected form's by a median of 21%, and had the other sign for 6."}, "notes": ["The anisotropy is for 0 K, and includes the dipolar energy. We haven't tested the orbital moments against measurements.", "The remaining notes are on the crystal's structure and ground state.", "r²SCAN can give a metal moments that are too large, or that the real one lacks, and can choose the wrong order.", "r²SCAN's large moments on Mn made several metals' volumes over 5% too large in our tests."], "values": {"anisotropy_constant_MJ_per_m3": -0.28, "anisotropy_energy_meV_per_magnetic_atom": -0.03, "easy_plane_at_right_angles_to": "c", "direction_is_clear_of_the_k_point_error": true, "orbital_moments_μB": {"spins along c": {"Mn": 0.006}, "spins along b": {"Mn": 0.003}}}, "structure": {"cell": {"a": 4.81, "c": 2.951}, "sites": [["Mn", "4f", 0.2972, 0.2972, 0], ["N", "2a", 0, 0, 0]], "relaxed_in": "r²SCAN", "starting_structure": "a calculated one from the Alexandria database"}, "ground_state": {"method": "r²SCAN", "program": "dft", "energy_above_hull_meV_per_atom": 5, "magnetic_order": "antiferromagnetic"}, "notes_on_the_results": {"notes": ["In the calculated order, spins are opposed in all of the Mn–Mn pairs at 2.76 Å and in half at 2.86 Å. The real crystal's pattern can be another.", "Spin–orbit coupling is added to the collinear state by second variation. In r²SCAN the spin moments within atomic spheres are Mn ±3.23 μB.", "The spins lie in the plane at right angles to c. Along c they cost 0.0301 meV per magnetic atom more, so K = −0.283 MJ/m³, to within about 0.005 from the k-points and how they are summed.", "In meV per magnetic atom, the energy along b less that along c is made of +0.023 from spin–orbit coupling in second variation with smearing, +0.000 from removing the smearing and −0.053 from the dipolar fields between the atoms (without a sample's shape). Half the change in each element's spin–orbit energy is Mn +0.023, N +0.000. That splits what two elements cause together equally between them, and would add up to the first part if second order were exact.", "Orbital moments are means over a site's atoms, projected on orthogonalised (Löwdin) atomic orbitals, in second variation, and positive where parallel to the atom's spin.", "The dipolar part is summed over the spin density of the run without spin–orbit coupling. It leaves out each atom's field on itself, taking an atom to be all the points that lie nearest to it. With touching spheres as the atoms, it would be −0.048 meV per magnetic atom, in place of −0.053.", "In its projected form, r²SCAN sees the spin density only along the direction that is being tested, so a tilt of the spins away from that direction has no exchange field. Symmetry lets the spins cant when they lie along some of these directions. The projected form leaves out the energy of that canting, which can exceed the whole anisotropy, and reverse its sign.", "The finest k-mesh has 2,048 points. The directions' energies are summed on it by tetrahedra, which have no smearing but converge more slowly with the k-mesh. The density, the spin and orbital moments and the elements' shares have a Gaussian smearing of 0.1 eV. The PAW data and the cutoff, of 561 eV, are the defaults of the DFT code.", "The remaining notes are on the crystal's structure and ground state.", "The crystal's relaxation began in space group Pnnm with 6 atoms in the primitive cell, and ended within 0.03 Å of the higher symmetry of space group P4_2/mnm."]}, "run_times": {"this_property": ["r²SCAN single point (12 atoms, 256 k-points, spin-polarised): 31 s on 4 vCPUs (Intel Xeon).", "NumPy and SciPy, dipolar sum over the spin density: 5 s on 4 vCPUs (Intel Xeon).", "r²SCAN single point with force-theorem magnetic anisotropy, continued from the converged state (12 atoms, 256 k-points, 2,048-point k-mesh for the non-self-consistent bands, spin-polarised): 8.3 min on 4 vCPUs (Intel Xeon).", "Together these used 36 vCPU-minutes."]}}